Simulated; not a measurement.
{"material": "amorphous Sb₃₀Ge₇Se₅₆S₇", "family": "selector and phase-change alloys", "design": {"base": "Se", "second": "Sb", "second_percent": 30, "third": "Ge", "third_percent": 7, "fourth": "S", "fourth_percent": 7}, "nominal_atomic_percent": {"Ge": 7.0, "S": 7.0, "Sb": 30.0, "Se": 56.0}, "method": "A learned potential (a NEP) cooled 6 melts of about 100 atoms (starting temperature 1200 K) at 0.7 K/ps, under 0.3 GPa, and another, PET-MAD, annealed them. r²SCAN+rVV10 then relaxed each glass's atoms and volume at 0 K. The melts were cooled under a load, which was chosen to bring six trial glasses near their measured densities. So fast a quench leaves more disorder than a real glass has, and the composition may really crystallise or unmix. VASP then calculated the cells in r²SCAN+rVV10 at one k-point, without spin. A learned potential proposes how the ions follow a strain or a field, and directions in which it slides are pinned. That can leave one cell's modulus a fifth too high. The moduli are Voigt's averages, an upper bound. Neighbours are counted within 0.4 Å of the sum of their covalent radii but not across four-membered rings, and their means are over the atoms. The mean bond length averages each kind of bond's median. The formation energy is from the elements' crystals and molecules, with no correction. The electrons' responses are plain r²SCAN's. The spectrum is of independent electrons on a finer mesh, with the empty bands raised by HSE06's shift. Tauc's line is fitted where α is 100,000 to 400,000 per cm. The index is at 1550 nm, from that spectrum alone. The index leaves out the defects' absorption, below the Tauc gap or under 0.25 eV in r²SCAN. A nearly gapless cell's index can be a fifth from the others'.", "check_against_measurements": {"summary": "Against measurements on chalcogenide films and glasses, this method's mean error, and its root-mean-square error in a change, were: density 3% low and 4% (32 cases, and 1 with no value); Young's modulus 14% low and 20% (32 cases); index 7% high and 11% (18 cases); dielectric constant κ 4% high and 24% (8 cases, and 2 with no value); Tauc gap 22% low and 29% (27 cases). Over amorphous materials of all sorts, they were 1% high and 2% for 50 bond lengths, and 1% high and 13% for 53 coordination numbers. Between like materials the Tauc gap did no better than predicting no change. There were too few cases to judge dielectric constant κ. No formation energy or thermal conductivity was compared.", "properties": {"density": {"bar": "met", "least_change_taken_as_resolved": "10%"}, "Young's modulus": {"bar": "missed, with an error in a change of 20%, against a bar of 13% and 44% for predicting no change", "least_change_taken_as_resolved": "22%"}, "refractive index": {"bar": "missed, with an error in a change of 11%, against a bar of 3.5% and 22% for predicting no change", "least_change_taken_as_resolved": "13%"}, "mean bond length": {"bar": "missed, with an error in a change of 2.7% among films, against a bar of 2% and 22% for predicting no change", "least_change_taken_as_resolved": "4%"}, "mean coordination number": {"bar": "missed, with an error in a change of 13% (15% among films), against a bar of 10% and 69% for predicting no change", "least_change_taken_as_resolved": "17%"}}, "failed": {"Tauc gap, between like materials": "an error in a change of 29%, against a bar of 9% and 24% for predicting no change"}}, "remarks": ["Tauc's line is fitted to the cells' mean r²SCAN spectrum of independent electrons, raised by that much, where α is 100,000 to 400,000 cm⁻¹."], "density_g_per_cm3": {"mean": 4.935, "standard_error": 0.03, "cells": 6}, "youngs_modulus_gpa": {"mean": 21.145, "standard_error": 0.56, "cells": 6}, "refractive_index": {"mean": 3.075, "standard_error": 0.05, "cells": 4}, "static_dielectric_constant": {"mean": 23.801, "standard_error": 2.487, "cells": 4}, "tauc_gap_ev": {"mean": 1.55, "standard_error": 0.046, "cells": 4}, "mean_coordination": {"mean": 2.633, "standard_error": 0.03, "cells": 6}, "mean_bond_length_angstrom": {"mean": 2.575, "standard_error": 0.005, "cells": 6}, "formation_energy_ev_per_atom": {"mean": -0.193, "standard_error": 0.002, "cells": 6}, "neighbours": {"Ge": {"S": {"number": 0.429, "median_distance_angstrom": 2.239}, "Se": {"number": 3.571, "median_distance_angstrom": 2.375}}, "S": {"Ge": {"number": 0.429, "median_distance_angstrom": 2.239}, "Sb": {"number": 1.667, "median_distance_angstrom": 2.505}, "Se": {"number": 0.024, "median_distance_angstrom": 2.232}}, "Sb": {"S": {"number": 0.389, "median_distance_angstrom": 2.505}, "Se": {"number": 2.989, "median_distance_angstrom": 2.656}}, "Se": {"Ge": {"number": 0.446, "median_distance_angstrom": 2.375}, "Sb": {"number": 1.601, "median_distance_angstrom": 2.656}, "Se": {"number": 0.077, "median_distance_angstrom": 2.373}}}, "spectrum": {"note": "Near and below the gap it includes the defect states that so fast a quench leaves.", "photon_energy_ev": [0.5, 1.0, 1.5, 2.0, 2.5, 3.0, 3.5, 4.0, 4.5], "epsilon_2": [0.121, 1.837, 1.258, 2.359, 6.836, 10.615, 12.596, 12.328, 11.449]}, "notes_on_the_results": {"remarks": ["HSE06's highest filled and lowest empty levels at Γ, which may be a defect's, lie 0.52, 0.62, 0.92, 0.67 eV apart in the cells. It puts the six levels on each side of the gap 0.42 eV further apart, on average, than r²SCAN does.", "The cells' own indices are 3.183, 3.119, 2.950, 3.042, and those cells' mean density is 4.927 g/cm³."]}, "run_times": ["melt and quench on a learned NEP in LAMMPS, and an anneal on PET-MAD-S 1.6, 6 runs (100 atoms): 1,065 to 1,137 s each on 4 vCPUs (AMD EPYC).", "r²SCAN+rVV10 relaxation in VASP, 6 runs (100 atoms): 424 to 2,841 s each on 16 vCPUs (AMD EPYC, Intel Xeon).", "r²SCAN response to a field in VASP, 4 runs (100 atoms): 1,812 to 4,562 s each on 16 vCPUs (AMD EPYC).", "r²SCAN+rVV10 force constants in VASP, 4 runs (100 atoms): 519 to 805 s each on 16 vCPUs (AMD EPYC, Intel Xeon).", "r²SCAN+rVV10 elastic constants in VASP, 6 runs (100 atoms): 1,020 to 2,201 s each on 16 vCPUs (AMD EPYC).", "HSE06 levels in VASP, 4 runs (100 atoms): 190 to 253 s each on 16 vCPUs (AMD EPYC).", "r²SCAN optical spectrum in VASP, 4 runs (100 atoms): 401 to 737 s each on 16 vCPUs (AMD EPYC, Intel Xeon)."]}